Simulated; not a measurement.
{"formula": "BaSO4", "space_group": "Pnma", "property": "surface energy and band edges", "of": {"face": "(0 0 1)", "termination": "O, with O at 0.40 Å and Ba at 0.77 Å beneath it as cut"}, "method": {"name": "r²SCAN on a slab, with HSE06 for the band edges that are marked so", "program": "dft", "known_error": "In our tests on ten faces, ionisation energies were on average 0.4 eV off in HSE06 and 0.8 in r²SCAN, and up to 1.1 and 1.7 too low (MgO), and seven faces' affinities 0.3 and 0.4 eV off on average, and up to 0.9 and 1.2; the surface energy is untested."}, "notes": ["The band edges are the crystal's own, and leave out the face's states in the gap.", "The cut breaks 16.5 Ba–O (2.78 to 2.91 Å) bonds per nm², for the two new faces together.", "The slab is bare and stoichiometric. A learned potential (PET-OMat) chose its cut and starting positions, from which r²SCAN relaxed it, with its middle held. A reconstruction may have been missed.", "The remaining notes are on the crystal's structure and ground state.", "The gap in r²SCAN is typically 20 to 30% too narrow, by our tests."], "caution": "Some of these results are doubtful; see the notes after them.", "structure": {"cell": {"a": 8.905, "b": 5.454, "c": 7.177}, "sites": [["Ba", "4c", 0.1845, 0.25, 0.1577], ["S", "4c", 0.0635, 0.25, 0.6906], ["O", "4c", 0.1851, 0.25, 0.5502], ["O", "4c", 0.4135, 0.25, 0.8942], ["O", "8d", 0.0807, 0.0291, 0.8115]], "relaxed_in": "r²SCAN", "starting_structure": "a calculated one from the Materials Project", "slab": {"atoms": 72, "thickness_A": 21.5, "surface_cell": {"a": 5.45, "b": 8.91, "gamma": 90.0}}}, "values": {"surface_energy_J_per_m2": 0.4, "ionisation_energy_eV": 7.26, "electron_affinity_eV": 0.24, "ionisation_energy_hse06_eV": 8.12, "electron_affinity_hse06_eV": 0.0, "gap_at_face_eV": 6.28, "filled_surface_states_above_valence_top_eV": 0.26, "empty_surface_states_below_conduction_bottom_eV": 0.48, "tensile_surface_stress_averaged_over_directions_N_per_m": 0.7, "outer_atoms_move_out_from_slab_middle_A": {"O": -0.03}}, "ground_state": {"method": "r²SCAN", "program": "dft", "energy_above_hull_meV_per_atom": 0, "magnetic_order": "none"}, "notes_on_the_results": {"notes": ["The lowest of the face's empty states lies only 0.72 eV under the vacuum level, and so may reach well outside the face.", "The gap is wider than any in our tests, so the band edges may be off by more than in those.", "The remaining notes are on the crystal's structure and ground state.", "The crystal's relaxation began in space group P2_12_12_1 with 24 atoms in the primitive cell, and ended within 0.03 Å of the higher symmetry of space group Pnma.", "Learned potentials relaxed some other structures of this formula and put them higher, and DFT didn't calculate them, so one may still be lower."]}, "run_times": {"this_property": ["The learned potential PET-OMat, first guess at the structure, which DFT may not use (24 atoms): 17 s on 4 vCPUs (AMD EPYC).", "The learned potential PET-OMat, screening and relaxations of candidate slabs, 3 runs (at most 128 atoms): from 2.5 min (1 face) to 13 min (12 faces) on 16 vCPUs (AMD EPYC), summing to 18 min.", "r²SCAN relaxation in a fixed cell, 8 runs (cell with vacuum): from 28 s (48 atoms, 6 k-points, 7 steps) to 4.0 min (120 atoms, 6 k-points, 9 steps) on 16 vCPUs, summing to 9.1 min.", "r²SCAN single point, 7 runs: from 17 s (24 atoms, 48 k-points) to 2.8 min (72 atoms, 6 k-points, cell with vacuum) on 4 vCPUs, summing to 6.6 min.", "r²SCAN single point, 8 runs (cell with vacuum): from 13 s (48 atoms, 12 k-points) to 65 s (72 atoms, 12 k-points) on 16 vCPUs, summing to 5.1 min.", "r²SCAN single point with band energies, 4 runs (cell with vacuum): from 1.9 min (72 atoms, 12 k-points, bands at 22 k-points) to 4.2 min (120 atoms, 6 k-points, bands at 14 k-points) on 16 vCPUs (Intel Xeon), summing to 10 min.", "r²SCAN single point with band energies, 2 runs (24 atoms, bands at 1 k-point): 8 s (16 k-points) and 10 s (24 k-points) on 4 vCPUs (Intel Xeon).", "HSE06 single point with band energies (24 atoms, 16 k-points, bands at 2 k-points): 46 s on 16 vCPUs (AMD EPYC).", "HSE06 single point, 4 runs (cell with vacuum): from 83 s (72 atoms, 2 k-points) to 2.9 min (48 atoms, 6 k-points) on 16 vCPUs (Intel Xeon), summing to 8.5 min.", "Together these used 14 vCPU-hours.", "These runs were for 4 cuts of its faces together."]}}